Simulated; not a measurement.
{"formula": "ZrCuGeAs", "space_group": "P4/nmm", "property": "Bader charges", "method": {"name": "r²SCAN, with Bader's analysis of the density", "program": "our DFT code", "known_error": "In our tests on over 100 crystals, our DFT code's and VASP's mean charges of an element differed by 0.01 e in the median, and by about 0.3 e at most, in perchlorates, where our DFT code's match a calculation with all the electrons."}, "notes": ["A Bader charge is not an oxidation state: in a salt it's usually smaller, and in an alloy it also counts how the atoms share the space.", "Our own script averages the atoms' charges, and gives any maximum of the density on a bond between two like atoms of a non-metal or metalloid to those atoms.", "Electrons between the atoms, as in an electride, count as an atom's unless the density has a maximum there.", "The remaining notes are on the crystal's structure and ground state.", "A crystal with this formula and space group has been made, but this one began from another, predicted structure, and needn't have the same arrangement of atoms."], "values": {"mean_charges_e": {"Zr": 1.6, "Cu": -0.17, "Ge": -0.81, "As": -0.63}, "mean_basin_volumes_Å3": {"Zr": 14.1, "Cu": 13.0, "Ge": 19.5, "As": 20.0}}, "structure": {"origin_choice": 2, "cell": {"a": 3.836, "c": 9.063}, "sites": [["Zr", "2c", 0.25, 0.25, 0.2651], ["Cu", "2a", 0.75, 0.25, 0], ["Ge", "2c", 0.25, 0.25, 0.8305], ["As", "2b", 0.75, 0.25, 0.5]], "relaxed_in": "r²SCAN", "starting_structure": "a calculated one from the Open Quantum Materials Database"}, "ground_state": {"method": "r²SCAN", "program": "our DFT code", "energy_above_hull_meV_per_atom": 76, "magnetic_order": "none"}, "notes_on_the_results": {"notes": ["The remaining notes are on the crystal's structure and ground state.", "Another structure of this formula, one from the Materials Project in space group P4/nmm too but with its atoms arranged differently, lies 73 meV per atom below the crystal."]}, "run_times": {"this_property": ["Our DFT code, r²SCAN single point with Bader charges (8 atoms, 648 k-points): 25 s on 4 vCPUs (AMD EPYC)."]}}